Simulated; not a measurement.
{"formula": "ZnSO4·7H2O", "space_group": "P2_12_12_1", "property": "the elastic constants, and the bulk, shear and Young's moduli", "method": {"name": "small strains, starting from the crystal as relaxed in PBEsol", "program": "our DFT code", "run_in": "PBEsol", "as_run": ["Our DFT code strained the relaxed crystal, in PBEsol."], "in_general": "The cell is strained slightly along each independent direction, its atoms are relaxed, and the elastic constants are read from the stresses, in the ground state's own method and magnetic order. The moduli are Hill's means for a dense polycrystal at 0 K. They say how a perfect crystal gives at first, and nothing of when it yields or breaks. Our DFT code, VASP or ABINIT gives the forces and stresses, and our own scripts fit the constants to them. Outside our DFT code they also relax the atoms, and they correct VASP's stress for its cutoff.", "caveats": ["The moduli of chains, molecules or separate atoms can depend strongly on how dispersion forces are treated. In our tests on seven such crystals, rVV10 multiplied r²SCAN's bulk modulus by 1.0 to 2.1, most in a noble gas and least in those with hydrogen bonds."]}, "notes": ["Our DFT code strained the relaxed crystal, in PBEsol.", "The moduli of chains, molecules or separate atoms can depend strongly on how dispersion forces are treated. In our tests on seven such crystals, rVV10 multiplied r²SCAN's bulk modulus by 1.0 to 2.1, most in a noble gas and least in those with hydrogen bonds."], "structure": {"cell": {"a": 6.647, "b": 11.8, "c": 11.958}, "sites": [["Zn", "4a", 0.0355, 0.0842, 0.3954], ["H", "4a", -0.0244, 0.5117, 0.3676], ["H", "4a", 0.0214, 0.8978, 0.5289], ["H", "4a", 0.0325, 0.6373, 0.8876], ["H", "4a", 0.0421, 0.561, 0.4859], ["H", "4a", 0.0984, 0.2686, 0.2754], ["H", "4a", 0.1405, 0.7672, 0.199], ["H", "4a", 0.0978, 0.9027, -0.0042], ["H", "4a", 0.2393, 0.5836, 0.9403], ["H", "4a", 0.1728, 0.7749, 0.9624], ["H", "4a", 0.2037, 0.8829, 0.4446], ["H", "4a", 0.1857, 0.4198, 0.7266], ["H", "4a", 0.1999, 0.918, 0.7214], ["H", "4a", 0.2441, 0.5454, 0.6833], ["H", "4a", 0.2567, 0.9528, 0.2448], ["S", "4a", -0.0017, 0.2189, 0.8234], ["O", "4a", -0.0066, 0.2437, 0.3295], ["O", "4a", 0.0126, 0.3455, 0.8256], ["O", "4a", 0.0538, 0.4934, 0.4369], ["O", "4a", 0.068, 0.1709, 0.9309], ["O", "4a", 0.0707, 0.9212, 0.4545], ["O", "4a", 0.1179, 0.6329, 0.9556], ["O", "4a", 0.1287, 0.1746, 0.7296], ["O", "4a", 0.2125, 0.6838, 0.6982], ["O", "4a", 0.1887, 0.0284, 0.2405], ["O", "4a", 0.1961, 0.8574, 0.9506], ["O", "4a", 0.2404, 0.5375, 0.1686]], "relaxed_in": "PBEsol", "starting_structure": "a measured one from the Crystallography Open Database"}, "values": {"bulk_modulus_in_GPa": 29, "shear_modulus_in_GPa": 13, "Young's_modulus_in_GPa": 34}, "notes_on_the_results": {"notes": ["Elastic constants in GPa (atoms relaxed under strains of about 1%, x along a and y in the plane of a and b): C₁₁ = 44.5, C₁₂ = 22.6, C₁₃ = 22.1, C₂₂ = 48.1, C₂₃ = 21.1, C₃₃ = 39.9, C₄₄ = 13.1, C₅₅ = 12.3, C₆₆ = 19.9.", "A polycrystal, by Hill's mean: bulk modulus 29.3 GPa, shear modulus 13.2 GPa, Young's modulus 34.4 GPa, Poisson's ratio 0.30."]}, "run_times": {"this_calculation": ["Our DFT code, PBEsol relaxation in a fixed cell for the elastic constants, 7 runs (108 atoms, 24 k-points): from 28 s (1 step) to 2.0 min (7 steps) on 16 vCPUs, summing to 9.3 min."]}}